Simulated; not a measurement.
{"formula": "Li2PtAu5", "space_group": "I4/mmm", "property": "relaxed structure and formation energy", "method": {"name": "r²SCAN", "program": "dft", "known_error": "On alloys and other crystals with few anions or none in our tests, it missed measured formation enthalpies by 0.05 eV per atom and volumes by 1.5% on average. Its competing phases and elements may have used any of our builds. Put on one zero, their energies agreed within 0.13 meV per atom in nine of ten, but about one magnetic run in fifty ended in another state."}, "notes": ["A learned potential took the relaxation's first steps, and DFT finished it. No distortion of lower symmetry was looked for, except any that an order of spins or orbitals brings, so the crystal may be unstable against one.", "The values with spin–orbit coupling rest on a further run, with no atom moved. All the others leave it out.", "The hull is built from a list of measured and predicted phases of these elements, in the same method. Most of those were relaxed by a learned potential and then loosely by DFT, which in a few left the potential's cell as it was.", "In our tests the cohesive energies of 22 transition metals missed by 0.4 eV per atom on average, and a compound carries its elements' errors in proportion.", "The states at the Fermi level are averaged over about 0.1 eV.", "A label such as Au1 counts that element's sites, in the structure's order.", "The formation energy is relative to bcc Li, fcc Pt and fcc Au.", "Our list of phases has no other structure of this formula, so none was compared."], "values": {"formation_energy_eV_per_atom": -0.382, "energy_above_hull_meV_per_atom": 1, "cohesive_energy_eV_per_atom": 3.63, "band_gap_eV": 0.0, "states_at_fermi_level_per_eV_per_atom": 0.22, "unenhanced_sommerfeld_coefficient_mJ_per_K2_per_mol_of_atoms": 0.53, "density_g_per_cm3": 15.58, "volume_Å3_per_atom": 15.91, "magnetic_order": "none", "formation_energy_with_spin_orbit_eV_per_atom": -0.387, "band_gap_with_spin_orbit_eV": 0.0, "states_at_fermi_level_with_spin_orbit_per_eV_per_atom": 0.24, "dimensions_of_bonding": 3, "is_polar": false, "nearest_neighbours_Å": {"Au–Au": 2.82, "Li–Au": 2.82, "Pt–Au": 2.82}, "neighbours": {"Li": "10 Au (8 at 2.82 and 2 at 2.83 Å) and 2 Pt at 2.83 Å [cuboctahedron]", "Pt": "8 Au at 2.82 Å and 4 Li at 2.83 Å [cuboctahedron]", "Au1": "8 Au at 2.82 Å and 4 Li at 2.83 Å [cuboctahedron]", "Au2": "4 Li at 2.82 Å, 2 Pt at 2.82 Å and 6 Au (2 at 2.82 and 4 at 2.83 Å) [cuboctahedron]"}, "shortest_distances_of_other_pairs_Å": {"Li–Li": 3.97}, "lowest_mixture_of_other_formulas": [{"formula": "LiAu3", "space_group": "Pm-3m", "share_of_atoms": 0.833, "formation_energy_eV_per_atom": -0.366, "structure_is_from": "the Materials Project"}, {"formula": "LiPt3", "space_group": "Cmmm", "share_of_atoms": 0.167, "formation_energy_eV_per_atom": -0.47, "structure_is_from": "Alexandria"}], "energy_above_that_mixture_meV_per_atom": 1}, "structure": {"cell": {"a": 5.663, "c": 7.935}, "sites": [["Li", "4c", 0, 0.5, 0], ["Pt", "2a", 0, 0, 0], ["Au", "2b", 0, 0, 0.5], ["Au", "8f", 0.25, 0.25, 0.25]], "relaxed_in": "r²SCAN", "before_relaxation": {"source": "a calculated one from the Alexandria database", "space_group": "I4/mmm", "cell": {"a": 5.732, "c": 7.984}, "sites": [["Li", "4c", 0, 0.5, 0], ["Pt", "2a", 0, 0, 0], ["Au", "2b", 0, 0, 0.5], ["Au", "8f", 0.25, 0.25, 0.25]]}}, "notes_on_the_results": {"notes": ["The relaxed crystal is itself among the listed phases, one from Alexandria.", "No lower state came from starting with parallel or opposed spins."]}, "run_times": {"relaxation_and_ground_state": ["The learned potential PET-MAD, first guess at the structure, which DFT may not use (8 atoms): 10 s on 4 vCPUs (Intel Xeon).", "r²SCAN single point, 9 runs: from 6 s (8 atoms, 7×7×7 k-mesh, light settings) to 21 s (16 atoms, 150 k-points, spin-polarised, light settings) on 4 vCPUs (Intel Xeon), summing to 1.7 min.", "r²SCAN single point (16 atoms, 192 k-points, spin-polarised, light settings): 16 s on 16 vCPUs (Intel Xeon).", "r²SCAN relaxation (8 atoms, 7×7×7 k-mesh, 5 steps): 13 s on 4 vCPUs (Intel Xeon).", "r²SCAN single point with band energies (8 atoms, 7×7×7 k-mesh, bands at 150 k-points): 31 s on 4 vCPUs (Intel Xeon).", "r²SCAN single point with density of states (8 atoms, 5×5×5 k-mesh, 10×10×10 k-mesh for the density of states): 20 s on 4 vCPUs (Intel Xeon).", "r²SCAN+SOC single point with density of states (8 atoms, 5×5×5 k-mesh, 10×10×10 k-mesh for the density of states): 15 s on 16 vCPUs (Intel Xeon).", "Together these used 20 vCPU-minutes."]}}